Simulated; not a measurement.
{"formula": "LaSc2Mg", "space_group": "Immm", "property": "altermagnetism and spin splitting", "method": {"name": "r²SCAN", "program": "dft", "known_error": "Its classing of a given order agreed with a second analysis for all 137 antiferromagnets in our tests, so it is as sure as the calculated order and structure."}, "caution": "The crystal's structure or ground state is in some doubt; see the notes after the results.", "structure": {"cell": {"a": 3.626, "b": 5.561, "c": 10.946}, "sites": [["La", "2a", 0, 0, 0], ["Sc", "4j", 0.5, 0, 0.2729], ["Mg", "2c", 0.5, 0.5, 0]], "relaxed_in": "r²SCAN", "starting_structure": "a calculated one from the Alexandria database"}, "values": {"is_altermagnet": false, "largest_spin_moment_within_a_sphere_μB": 0.3}, "ground_state": {"method": "r²SCAN", "program": "dft", "energy_above_hull_meV_per_atom": 97, "magnetic_order": "antiferromagnetic"}, "notes_on_the_results": {"notes": ["In the calculated order, spins are parallel out to 3.63 Å, and opposed in all of the Sc–Sc pairs at 4.97 Å and in none at 5.56 Å. The real crystal's pattern can be another.", "It isn't an altermagnet, since a translation takes one spin's atoms to the other's, which makes the two spins' bands the same at every k-point. None of the orders that were searched is one.", "The remaining notes are on the crystal's structure and ground state.", "Only some starts reach its moments, and DFT often gives such a metal moments that the real one lacks, so this one's may not be real."]}}